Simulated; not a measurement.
{"formula": "La2AuGe3", "space_group": "Fmmm", "property": "Mössbauer parameters", "of": {"nucleus": "197Au"}, "method": {"name": "r²SCAN", "program": "dft", "known_error": "Those of linear gold(I) were 11 to 38% too small, and those of square-planar gold(III) up to 1.9 mm/s off, most of all where the measured one is near zero."}, "notes": ["Spin–orbit coupling is left out, which can move the gradients at and beside Au. In our tests it moved some heavy elements' by next to nothing, and Bi's in Bi₂Se₃ by over half.", "The line was fitted to shifts from −1.47 to +2.45 mm/s, so one outside that range may be further off."], "caution": "The crystal's structure or ground state is in some doubt; see the notes after the results.", "values": {"sites": {"Au": {"isomer_shift_mm_per_s": null, "quadrupole_splitting_mm_per_s": 0.94, "Vzz_1e21_V_per_m2": 8.82, "asymmetry": 0.06, "Vzz_axis": "along b"}}}, "structure": {"cell": {"a": 8.636, "b": 8.832, "c": 14.953}, "sites": [["La", "8f", 0.25, 0.25, 0.25], ["La", "8h", 0, 0.2447, 0], ["Au", "8i", 0, 0, 0.3334], ["Ge", "8i", 0, 0, 0.1656], ["Ge", "16n", 0.25, 0, 0.0828]], "relaxed_in": "r²SCAN", "starting_structure": "a guess, made by putting other elements into a known structure and scaling its cell"}, "ground_state": {"method": "r²SCAN", "program": "dft", "energy_above_hull_meV_per_atom": 10, "magnetic_order": "none"}, "notes_on_the_results": {"notes": ["The parameters are for atoms at rest. Velocities are for the γ ray of 77.3 keV. The splitting has the sign of eQVzz, for the ground level's tabulated quadrupole moment Q of +547 mb (Stone, IAEA, INDC(NDS)-0833, 2021).", "At Au the isomer shift comes out as +3.69 mm/s.", "By Löwdin's projections in the DFT code, Au's d orbitals hold 9.55 electrons, and dxy + dx²−y² − (dxz + dyz)/2 − dz² is −0.07, with z along the axis of Vzz. These counts move charge from anions to cations, so they compare only between sites with like neighbours, and to about 0.03 electron. A positive imbalance makes Vzz more positive, but uneven p orbitals, which aren't counted, often outweigh it.", "The isomer shift is against a source in Pt, from the density at the nucleus by a straight line that is fitted to the measured shifts of 12 sites. It misses those by nearly a fifth of their range, so the shift isn't given as a value.", "The remaining notes are on the crystal's structure and ground state.", "The crystal lies 10 meV per atom above another structure of this formula, one from Alexandria in space group C2/m."]}, "run_times": {"this_property": ["r²SCAN single point with electric field gradients (12 atoms, 720 k-points): 2.5 min on 4 vCPUs (Intel Xeon).", "r²SCAN single point with electric field gradients on a coarser k-mesh as a check (12 atoms, 360 k-points): 46 s on 4 vCPUs (Intel Xeon).", "r²SCAN single point (12 atoms, 360 k-points): 20 s on 16 vCPUs (Intel Xeon).", "Together these used 18 vCPU-minutes."]}}